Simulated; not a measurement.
{"formula": "CoNi", "space_group": "R-3m", "property": "optical response and colour of a metal", "method": {"name": "r²SCAN", "program": "dft", "known_error": "In our tests on 21 metals, its reflectance near 633 nm missed the measured one by 4 percentage points in the median, but by 19 to 28 in copper, TiN and AuAl₂, and in an earlier test by 38 in VN."}, "notes": ["The spectrum is that of independent particles, without local fields or spin–orbit coupling. The free electrons' damping isn't calculated, but taken as 0.1 eV. The transitions between bands are smeared by 0.1 eV, and their lifetimes, which would smooth peaks and dips, are left out.", "A reflectance is a flat surface's at normal incidence, and the colour is that of its mirror reflection in daylight. They and ε are means over polarisations. The film is free-standing and has that mean ε, and the sunlight is AM1.5G. The sphere is far smaller than the wavelength, and a value for a range is a mean over photon energy.", "These are the figures of the magnetic order that is given, and can change much with that order. The plasma energy and colour can be far off if the moments are false.", "The lowest plasmon is taken as the first energy at which ε₁ rises through zero with an ε₂ under 2, or under 5 if that zero is sharp. The strongest peak of energy loss can lie far higher. Over 8 eV ε₁ often grazes zero, so the plasmon can be many eV wide, and another zero could have counted. Its energy hasn't been tested against measurement.", "The remaining notes are on the crystal's structure and ground state.", "r²SCAN puts the magnetic metals Cr, Fe and Co too low in energy beside many of their compounds, so one that has been made can seem unstable, most of all where that element is among its competing phases.", "r²SCAN can give a metal moments that are too large, or that the real one lacks, and can choose the wrong order."], "structure": {"cell": {"a": 2.463, "c": 24.215}, "sites": [["Co", "6c", 0, 0, 0.1254], ["Ni", "6c", 0, 0, 0.3752]], "relaxed_in": "r²SCAN", "starting_structure": "a calculated one from the Alexandria database"}, "values": {"unscreened_plasma_energy_of_free_electrons_eV": 7.06, "least_unscreened_plasma_energy_over_polarisations_eV": 6.58, "polarisation_of_plasmon_and_onset": "none, as they are those of the mean ε", "lowest_plasmon_eV": 11.82, "interband_onset_eV": null, "reflectance_percent": {"450 nm": 64, "550 nm": 64, "633 nm": 67, "650 nm": 68}, "permittivity_at_633_nm": {"ε1": -12, "ε2": 21}, "interband_ε2": {"0.5 eV": 82, "0.75 eV": 52, "1 eV": 34, "1.25 eV": 29, "1.5 eV": 24, "2 eV": 20, "3 eV": 14, "5 eV": 4.1}, "plasmonic_quality_−ε1/ε2_at_633_nm": 0.55, "colour_CIELAB": {"L*": 84, "a*": 1, "b*": 0, "C*": 1}, "sunlight_absorbed_by_an_opaque_piece_percent": 27, "daylight_through_a_10_nm_film_percent": 19, "width_of_hyperbolic_range_eV": 0.0, "absorption_of_a_small_sphere_in_water_um2_per_um3": {"400 to 700 nm": 13, "700 to 1350 nm": 3.4}, "mean_interband_ε2_from_800_to_2500_nm": 41}, "ground_state": {"method": "r²SCAN", "program": "dft", "energy_above_hull_meV_per_atom": 35, "magnetic_order": "ferromagnetic"}, "notes_on_the_results": {"notes": ["The free electrons' plasma energy is 7.06 eV (7.3 across c and 6.6 along c). The mean ε₁ first rises through zero at 10.44 eV, but with an ε₂ of 2.1 that is too damped to count as a plasmon. With such a loss a zero counts only if its width is under a fifth of its energy, and this one's width is 7.21 eV. The lowest zero that is sharp, or has little loss, is the plasmon at 11.82 eV.", "Up to 8 eV, the mean ε₂ of the transitions between bands has a local peak of 5.9 at 6.8 eV. It is already over 1 at 0.3 eV, the lowest energy that is looked at, so no onset is given. A clear window, in which it stays under 1 just above the plasmon, is looked for only where the plasmon lies under 5 eV.", "At 633 nm, depending on the polarisation, it reflects 68% across c and 64% along c, a contrast of 5 points by the unrounded values.", "The absorption of a small sphere of it in water has no strong, clear peak between 0.5 and 5 eV, but rises to 128 μm² per μm³ by 5 eV. The sphere's plasmon needs ε₁ near −3.5 and a small ε₂.", "The remaining notes are on the crystal's structure and ground state.", "The crystal lies 35 meV per atom above another structure of this formula, one from our own calculations in space group Pmma."]}, "run_times": {"this_property": ["r²SCAN single point with independent-particle optics (4 atoms, 6,272 k-points, 75 bands, k·p interpolation between the k-points, spin-polarised): 83 s on 16 vCPUs (AMD EPYC)."]}}